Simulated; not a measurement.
{"what": "Modifying a surface, as before an etch: H replaced by I, on 4H-SiC(000-1), with one H on each top C atom", "coverage": "12 exchanges in the cell, which is 12.2 per nm², or 1 for each (1×1) cell of the unreconstructed face", "series": "The coverage changes, through 1, 3, 6, 9 and 12 in the cell.", "method": "Plane-wave PAW DFT in our DFT code, with a smooth cutoff centred on 570 eV, a Γ-centred 3×3 mesh, a dipole correction, and Gaussian smearing of 0.02 eV, extrapolated to zero. Slabs and gases were relaxed in r²SCAN+rVV10. RPBE, rev-vdW-DF2 and HSE06 are single points on the r²SCAN+rVV10 structures and lattice, and of those only rev-vdW-DF2 has dispersion. The cell keeps the untreated lattice, so a modified layer can be strained. Energies have no zero-point, thermal or spin–orbit terms, and none is a barrier. Each slab's energy had a search for lower electronic states, spin-polarised ones included (a lighter one in HSE06). Each gas is the lowest of a few shapes, in each functional's own lowest spin, which needn't be the measured ground state.", "starting_surface": "C₄₈H₂₄Si₄₈, over 98.3 Å². The slab was cut from the bulk crystal, with 4 bilayers and an H-capped back. The lowest bilayer and its H are held. It ends on a hexagonally stacked bilayer, which is one of this polytype's two sorts of terrace.", "search": "Basin hopping with short anneals, on the learned potentials PET-MAD-XS and PET-MAD-S (1.6), which have no spin, tried 19,034 structures, with the added atoms on the surface, in its bonds and beneath it. From the lowest, 400 more were tried on another learned potential. The lowest structures with other added elements were also tried here, first on a learned potential. The surface's own atoms could move, but none was added or lost beyond the exchange, which fixes only the net composition. A structure didn't count if a molecule had come off (but for a hydride that hydrogen bonds hold), if two like added atoms had bonded, if one lay among the held atoms, or if it stood over 6 Å above the starting top. DFT calculated 20 of them and relaxed 3, with PET-MAD-S choosing the optimiser's steps. The lowest in this cell needn't be the real surface's form, nor one that it can reach.", "known_errors": "This kind's check against measurements passed for structures, and missed for energies and levels. In r²SCAN+rVV10, 25 bond lengths of adatoms on metals, Si and Ge were off by a mean 1.3% (0.03 Å), and the commonest site was right in all 30 layers, though for I on Ni(100) the lowest structure was a rebuilt one, and not the measured overlayer. It overbound H, O, Cl and I on metals by a mean 12% of the bond to the free atom (0.41 eV in 14 cases, against a mark of 8%), and by 28% in the four with a halogen. On those 14, rev-vdW-DF2 erred by 12% and RPBE by 5%. They take the lowest calculated coverage, which can be below the measured one. In r²SCAN+rVV10, eight changes of a work function, ionisation energy or electron affinity were off by a mean 38% (0.51 eV, against a mark of 25%), and 11 of 12 measured signs were right. The largest error was 87% (2.6 eV), for O on diamond, where the search found a rebuilt layer that the real surface needn't have. No binding energy was checked on a semiconductor. Against nine measured enthalpies of reactions among main-group gases, the bare electronic energies were off by a mean 2% (0.16 eV) in r²SCAN+rVV10, 8% in RPBE, 5% in rev-vdW-DF2 and 2% in HSE06. Against four of tungsten's fluorides, which also lack spin–orbit coupling, r²SCAN+rVV10 overbound by a mean 7% (0.9 eV). Removal energies haven't been checked against measurements, and aren't etch rates. They can jump by several eV between coverages, with how well the hole heals. Of about 1,600 whose remaining atoms another calculation also reached, a fifth were over 10% lower with the rest in its lowest known form. RPBE's removal energies can be far below the others'. In one test each on Si, TiN and HfO₂, relaxing the slabs in RPBE at its own volume raised them by 1, 5 and 19% (up to 0.65 eV), which closed under a fifth of that difference. A second search, twice as hard and from another seed, ended over 0.05 eV a cell above or below the first in 3 of 78 plain overlayers, and in 33 of 76 rebuilt layers. Those 33 differed by a median 3% of the mean reaction energy (0.04 eV), and four by over 10%. On the same structures and one k-point, VASP differed from our DFT code by a mean 0.7% in both 173 reaction energies (0.01 eV) and 100 removal energies (0.03 eV). Lower structures can still have been missed. A rebuilt layer's shift of levels depends on the structure that its search ended in, which all the methods share. In 76 such layers a second search moved it by a mean 22% (0.24 eV) in r²SCAN+rVV10, and by up to 2 eV, with a change of sign. It moved 78 plain overlayers' shifts by a mean 4%, and seven of those by 0.05 to 0.5 eV.", "lowest_structure_in_r²SCAN+rVV10": "Back bonds broken in the cell, besides those of the atoms that were exchanged: 24. Added atoms that lie beneath a neighbour: 1. Atoms other than H, N, O, S and halogens that lie over 1.2 Å from the starting places that they best match: 7 C (up to 4.6 Å; 6 lifted by over 1.5 Å, and at most 3.3) and 5 Si (up to 5.7 Å; 3 lifted by over 1.5 Å, and at most 5.4). With so many moved, another matching of the atoms could give far fewer broken and new bonds. New bonds among the surface's own atoms: 2 Si–Si, 7 C–C and 3 C–Si.", "reaction_energies_eV (negative is downhill)": [{"reaction": "H(surface) + HI(g) → I(surface) + H₂(g)", "mean_from_the_starting_surface": {"r²SCAN+rVV10": 1.74, "RPBE": 1.84, "rev-vdW-DF2": 1.58, "HSE06": 2.06}, "methods_on_its_sign": "they agree", "mean_from_9_to_12_in_the_cell": {"r²SCAN+rVV10": 1.88, "RPBE": 0.72, "rev-vdW-DF2": 1.71, "HSE06": 2.09}}, {"reaction": "H(surface) + 1/2 I₂(g) → I(surface) + 1/2 H₂(g)", "mean_from_the_starting_surface": {"r²SCAN+rVV10": 1.69, "RPBE": 1.8, "rev-vdW-DF2": 1.57, "HSE06": 1.98}, "methods_on_its_sign": "they agree"}], "taking_off_an_atom": {"about": "The energy to take one atom of the surface into the gas, alone or with ligands from within 5 Å. PET-MAD-S ranked up to 12 unlike atoms that have enough within that reach, mostly with only their own and the nearest others, and DFT relaxed what the easiest of those left behind. That had no further search, so each value is an upper bound on its reaction's energy in this cell. A lone atom was taken from a modified site. Bonds and moves are net changes, since a like atom can drop into the hole. Only these products were tried.", "from_this_surface": [{"leaves_as": "SiI₃(g)", "its_unpaired_electrons_in_r²SCAN+rVV10": 1, "energy_eV": {"r²SCAN+rVV10": 4.38, "RPBE": 1.91, "rev-vdW-DF2": 4.02, "HSE06": 3.22}, "methods_on_the_sign": "they agree", "bonds_cut": {"C–Si": 1, "Si–I": 2}, "net_bonds_gained_by_the_rest": {"C–I": 1}, "its_ligands": "It had 3 of its 3 ligands, but by the net change it left 1 of those behind, and took 1 from other atoms.", "atoms_tried": 3, "largest_move_of_the_rest_Å": 2.06}, {"leaves_as": "SiI₄(g)", "its_unpaired_electrons_in_r²SCAN+rVV10": 0, "energy_eV": {"r²SCAN+rVV10": 0.75, "RPBE": -1.35, "rev-vdW-DF2": 0.67, "HSE06": -0.49}, "methods_on_the_sign": "they disagree, though the two with dispersion agree", "bonds_cut": {"C–Si": 1, "Si–I": 3}, "net_bonds_gained_by_the_rest": {"Si–I": 1, "C–Si": 1}, "its_ligands": "It had 3 of its 4 ligands, but by the net change it left 1 of those behind, and took 2 from other atoms.", "atoms_tried": 3, "largest_move_of_the_rest_Å": 2.14}, {"leaves_as": "CI₄(g)", "its_unpaired_electrons_in_r²SCAN+rVV10": 0, "energy_eV": {"r²SCAN+rVV10": 6.62, "RPBE": 4.16, "rev-vdW-DF2": 5.93, "HSE06": 5.37}, "methods_on_the_sign": "they agree", "bonds_cut": {"C–Si": 1, "C–C": 1, "Si–I": 4}, "net_bonds_gained_by_the_rest": {"C–Si": 1, "Si–Si": 1, "Si–I": -1}, "its_ligands": "It had none of its 4 ligands, and took 4 from other atoms.", "atoms_tried": 8, "largest_move_of_the_rest_Å": 2.51}], "from_the_starting_surface": [{"leaves_as": "Si(g)", "its_unpaired_electrons_in_r²SCAN+rVV10": 2, "energy_eV": {"r²SCAN+rVV10": 12.43, "RPBE": 11.65, "rev-vdW-DF2": 12.36, "HSE06": 12.65}, "methods_on_the_sign": "they agree", "bonds_cut": {"C–Si": 4}, "atoms_tried": 1, "largest_move_of_the_rest_Å": 0.59, "with_the_rest_in_its_lowest_known_form": {"about": "Another calculation reached a lower structure of the remaining atoms, by taking SiH₄ off the surface with added H (4 in the cell). Getting there from this one may take several hops, which weren't calculated.", "energy_eV": {"r²SCAN+rVV10": 11.87, "RPBE": 10.19, "rev-vdW-DF2": 10.94, "HSE06": 11.71}}}]}, "the_modified_layer": {"about": "All in r²SCAN+rVV10, as means over each group. For the surface's own atoms, two numbers are the values before and after the modification. Bonds are judged by distance. A back bond joins two of the starting surface's atoms, other than H and terminal groups, and counts as broken once it's 25% longer or another atom has gone into it. ICOHP (more negative for a stronger covalent bond, and not a bond energy) and the bond order ICOBI come from our DFT code's own, still provisional projection, and compare only between bonds of the same elements. Bader's charges are left out where their basins are in doubt. Löwdin's depend on the projection, and show only trends.", "added_atoms": [{"atoms": "8 I, bonded to 1 Si", "height_over_those_Å": 1.34, "Bader_charge_e": -0.52, "Löwdin_charge_e": -0.04, "I–Si": {"length_Å": 2.443, "range_Å": [2.42, 2.49], "ICOHP_eV": -5.73, "ICOBI": 0.95}}, {"atoms": "2 I, bonded to 2 Si", "height_over_those_Å": 0.76, "Bader_charge_e": -0.39, "Löwdin_charge_e": 0.2, "I–Si": {"length_Å": 2.636, "range_Å": [2.54, 2.68], "ICOHP_eV": -3.66, "ICOBI": 0.62}}, {"atoms": "1 I, bonded to 1 Si, with at least one of those over 0.6 Å above it", "height_over_those_Å": -0.6, "Bader_charge_e": -0.51, "Löwdin_charge_e": -0.02, "I–Si": {"length_Å": 2.433, "ICOHP_eV": -5.59, "ICOBI": 0.92}}, {"atoms": "1 I, bonded to 1 C and 1 Si", "height_over_those_Å": 1.24, "Bader_charge_e": 0.05, "Löwdin_charge_e": 0.51, "I–Si": {"length_Å": 2.779, "ICOHP_eV": -2.37, "ICOBI": 0.43}, "I–C": {"length_Å": 2.183, "ICOHP_eV": -4.7, "ICOBI": 0.86}}], "lowest_and_highest_added_atom_over_the_starting_top_Å": [-1.49, 5.68], "mean_distance_to_the_nearest_like_added_atom_Å": {"I": 3.78}, "the_surface's_atoms": [{"atoms": "1 C, bonded to 1 I of the added atoms", "rise_Å": -0.05, "Bader_charge_e": [-2.89, -2.12], "change_of_Löwdin_charge_e": 0.21, "back_bonds_an_atom": {"before": 4.0, "kept": 3.0, "broken": 1.0}, "kept_back_bonds": {"to": "Si", "length_Å": [1.884, 1.912], "ICOHP_eV": [-7.2, -7.07], "ICOBI": [0.824, 0.807]}}, {"atoms": "3 Si, bonded to 1 I of the added atoms", "rise_Å": 0.25, "Bader_charge_e": [2.91, null], "change_of_Löwdin_charge_e": -0.3, "back_bonds_an_atom": {"before": 4.0, "kept": 2.3, "broken": 1.7, "new": {"Si": 0.7}}, "kept_back_bonds": {"to": "C", "length_Å": [1.878, 1.832], "ICOHP_eV": [-7.18, -7.64], "ICOBI": [0.838, 0.896]}}, {"atoms": "1 Si, bonded to 2 I of the added atoms", "rise_Å": -0.03, "Bader_charge_e": [2.91, 2.3], "change_of_Löwdin_charge_e": -0.37, "back_bonds_an_atom": {"before": 4.0, "kept": 2.0, "broken": 2.0}, "kept_back_bonds": {"to": "C", "length_Å": [1.882, 1.928], "ICOHP_eV": [-7.11, -6.58], "ICOBI": [0.835, 0.865]}}, {"atoms": "3 lifted Si, bonded to 3 I of the added atoms", "rise_Å": 5.1, "Bader_charge_e": [2.91, 2.31], "change_of_Löwdin_charge_e": -0.45, "back_bonds_an_atom": {"before": 4.0, "kept": 0.3, "broken": 3.7, "new": {"C": 0.7}}, "kept_back_bonds": {"to": "C", "length_Å": [1.873, 1.73], "ICOHP_eV": [-7.27, -8.93], "ICOBI": [0.843, 1.069]}}], "broken_back_bonds_in_the_cell": 24}, "levels_eV": {"about": "The edges are the highest filled and lowest empty levels on the mesh, from the vacuum over the top face. The whole slab's are often states of its untreated back, so the upper half's take only levels with a third or more of their weight above about the starting slab's middle, and can jump by 1 eV or more as a level crosses that share. They are a thin slab's, which may be surface states, and aren't the bulk's ionisation energy or electron affinity.", "edges": {"r²SCAN+rVV10": {"before": {"whole_slab": [-4.09, -1.16], "upper_half": [-4.09, -1.16]}, "after": {"whole_slab": [-5.25, -3.94], "upper_half": [-5.25, -3.94]}}, "HSE06": {"before": {"whole_slab": [-4.46, -0.96], "upper_half": [-4.46, -0.96]}, "after": {"whole_slab": [-5.57, -3.69], "upper_half": [-5.57, -3.69]}}}, "rise_of_the_vacuum_level_over_the_held_atoms'_potential": {"r²SCAN+rVV10": 1.95, "RPBE": 1.83, "rev-vdW-DF2": 1.78, "HSE06": 1.94}}, "other_structures": {"others_that_r²SCAN+rVV10_relaxed_to_within_0.01_to_0.2_eV_a_cell": 1}, "structure": {"about": "Relaxed in r²SCAN+rVV10, in Cartesian Å, and without its 60 deepest atoms.", "cell": [[10.652, 0.0, 0.0], [-5.326, 9.225, 0.0], [0.0, 0.0, 30.0]], "added": ["I 1.49 0.77 18.42", "I -2.17 3.79 17.92", "I 1.81 7.90 17.82", "I 5.38 6.38 17.01", "I 4.79 2.32 16.98", "I 1.54 4.28 16.46", "I -1.42 6.90 15.56", "I 9.46 0.76 15.47", "I 5.98 0.32 13.69", "I 5.84 4.06 13.08", "I 2.33 3.86 12.28", "I -3.31 6.47 11.25"], "others": ["Si 2.48 1.79 16.46", "Si 3.54 7.70 16.08", "Si -1.06 4.53 15.88", "C 2.29 1.06 14.89", "C 3.05 7.02 14.52", "C -1.31 3.68 14.40", "C 2.35 0.83 13.67", "C 3.03 7.08 13.29", "C -1.18 3.42 13.19", "C 2.60 0.58 12.35", "C 3.02 7.08 11.91", "Si 4.36 0.48 11.88", "C -1.09 3.23 11.85", "C 10.32 0.23 11.67", "C 0.02 6.17 11.66", "Si 1.36 0.30 11.11", "Si 1.72 6.15 11.08", "Si 4.22 8.01 11.03", "Si 4.52 3.61 11.02", "Si 9.31 1.61 11.01", "Si -0.70 4.69 10.95", "Si -0.79 7.59 10.93", "C 4.94 1.78 10.65", "Si 6.92 1.57 10.49", "C 4.47 4.50 9.30", "C 1.76 0.03 9.26", "C 4.41 7.69 9.21", "C 1.80 6.15 9.20", "C 4.48 1.54 9.14", "C -0.88 4.61 9.13", "C 1.75 3.06 9.12", "C 7.07 0.12 9.12", "C 9.70 1.58 9.11", "C -3.53 6.16 9.10", "C 7.10 2.97 9.09", "C -0.88 7.68 9.08", "Si 5.27 6.11 8.64", "Si 2.64 1.59 8.60", "Si 2.64 4.54 8.60", "Si 2.63 7.74 8.59", "Si 8.00 4.53 8.57", "Si 10.63 0.03 8.56", "Si 0.04 3.06 8.54", "Si -2.66 7.75 8.52", "Si 0.02 6.13 8.50", "Si 5.33 0.02 8.47", "Si 5.36 3.04 8.43", "Si 8.03 1.55 8.32"]}, "run_times": ["r²SCAN+rVV10 relaxation of the starting surface in our DFT code, with other functionals' single points (120 atoms): 1,054 s on 16 vCPUs (Intel Xeon).", "r²SCAN+rVV10 relaxations of a gas in our DFT code, with other functionals' single points, 7 runs (1 to 5 atoms): 29 to 729 s each on 8 vCPUs (AMD EPYC, AMD EPYC 9755, Intel Xeon).", "relaxations with the treatment undone, on the learned potential PET-MAD-S (1.6): 121 s on 16 vCPUs (AMD EPYC).", "r²SCAN+rVV10 relaxations of the surfaces that products leave behind, in our DFT code, with other functionals' single points, 3 runs (116 to 119 atoms): 2,658 to 7,556 s each on 16 vCPUs (AMD EPYC 9755, Intel Xeon, Intel Xeon Platinum 8259CL).", "HSE06 single points in our DFT code, from r²SCAN+rVV10's states, 2 runs (120 atoms): 54 to 134 s each on one H100.", "basin hopping on the learned potentials PET-MAD-XS and PET-MAD-S (1.6), 2 runs (120 atoms): 2,883 to 5,404 s each on 16 vCPUs (AMD EPYC).", "random changes to structures, with no calculation, 2 runs: 7 to 10 s each on 4 vCPUs (AMD EPYC).", "relaxations with a learned potential, and not DFT, 3 runs (120 atoms): 3 to 14 s each on one shared H100.", "r²SCAN+rVV10 relaxations of a coverage's candidates in our DFT code, with other functionals' single points (120 atoms): 2,318 s on 16 vCPUs (AMD EPYC).", "a look for atoms to remove, on the learned potential PET-MAD-S (1.6): 88 s on 16 vCPUs (AMD EPYC 9755)."]}